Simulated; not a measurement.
{"formula": "Ag2Au4In3", "space_group": "C2/m", "property": "Bader charges", "method": {"name": "r²SCAN, with Bader's analysis of the density", "program": "our DFT code", "known_error": "In our tests on over 100 crystals, our DFT code's and VASP's mean charges of an element differed by 0.01 e in the median, and by about 0.3 e at most, in perchlorates, where our DFT code's match a calculation with all the electrons."}, "notes": ["A Bader charge is not an oxidation state: in a salt it's usually smaller, and in an alloy it also counts how the atoms share the space.", "Our own script averages the atoms' charges, and gives any maximum of the density on a bond between two like atoms of a non-metal or metalloid to those atoms.", "Electrons between the atoms, as in an electride, count as an atom's unless the density has a maximum there.", "The values leave out spin–orbit coupling."], "structure": {"cell": {"a": 9.307, "b": 3.732, "c": 10.465, "beta": 97.85}, "sites": [["Ag", "4i", 0.3585, 0, 0.7823], ["Au", "4i", 0.1294, 0, 0.4356], ["Au", "4i", 0.3166, 0, 0.0947], ["In", "2a", 0, 0, 0], ["In", "4i", 0.3979, 0, 0.3535]], "relaxed_in": "r²SCAN", "starting_structure": "a calculated one from the Alexandria database"}, "values": {"mean_charges_e": {"Ag": 0.07, "Au": -0.6, "In": 0.75}, "mean_basin_volumes_Å3": {"Ag": 19.1, "Au": 22.2, "In": 17.7}}, "ground_state": {"method": "r²SCAN", "program": "our DFT code", "energy_above_hull_meV_per_atom": 55, "magnetic_order": "none"}, "run_times": {"this_property": ["Our DFT code, r²SCAN single point with Bader charges (9 atoms, 540 k-points): 16 s on 16 vCPUs (AMD EPYC)."]}}